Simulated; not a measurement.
{"formula": "ScNi2Al5", "space_group": "I4/mmm", "property": "plasma frequency and Fermi velocity", "method": {"name": "r²SCAN", "program": "The DFT code and BoltzTraP2 26.3.1", "known_error": "In our tests on 28 metals, its plasma frequencies missed the measured ones by 13% in the median and were mostly too high, most of all in the magnets Fe and FeSn, at 1.7 and 2.6 times the measured."}, "notes": ["BoltzTraP2 interpolated the bands from 161 irreducible k-points. The sums over the Fermi surface are at 300 K, without spin–orbit coupling. The plasma frequency is Drude's, unscreened. All electrons are taken to have one mean free path λ, which isn't calculated. Correlations that make electrons heavier are left out."], "structure": {"cell": {"a": 3.989, "c": 14.583}, "sites": [["Sc", "2a", 0, 0, 0], ["Ni", "4e", 0, 0, 0.2393], ["Al", "2b", 0, 0, 0.5], ["Al", "8g", 0, 0.5, 0.148]], "relaxed_in": "r²SCAN", "starting_structure": "a calculated one from the Alexandria database"}, "values": {"plasma_frequency_eV": 5.25, "rms_fermi_velocity_1e5_m_per_s": 6.5, "resistivity_times_mean_free_path_1e-16_ohm_m2": 12.0, "lowest_plasma_frequency_eV": 4.07, "highest_plasma_frequency_eV": 5.75, "resistivity_times_mean_free_path_along_best_axis_1e-16_ohm_m2": 10.1, "resistivity_times_mean_free_path_along_worst_axis_1e-16_ohm_m2": 19.7}, "ground_state": {"method": "r²SCAN", "program": "dft", "energy_above_hull_meV_per_atom": 33, "magnetic_order": "none"}, "notes_on_the_results": {"notes": ["The plasma frequency is 5.75 eV in the ab plane and 4.07 along c, with a root mean square of 5.25. On their own k-mesh, these sums have 0.36 states per eV and atom at the Fermi level.", "The resistivity times λ is 10.1 × 10⁻¹⁶ Ω m² in the ab plane and 19.7 along c, with a harmonic mean of 12.0."]}, "run_times": {"this_property": ["r²SCAN single point with band energies, 2 runs (8 atoms, 400 k-points): 9 s (bands at 87 k-points) and 14 s (bands at 161 k-points) on 4 vCPUs (AMD EPYC).", "r²SCAN single point with band energies (8 atoms, 400 k-points, bands at 320 k-points): 11 s on 16 vCPUs (AMD EPYC).", "BoltzTraP2, band interpolation and Boltzmann transport, 2 runs (8 atoms): 7 s (5 bands, 87 irreducible k-points) and 8 s (6 bands, 161 irreducible k-points) on 4 vCPUs (AMD EPYC).", "Together these used 5.5 vCPU-minutes."]}}